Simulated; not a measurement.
{"material": "amorphous Si₇₀Ge₃₀ oxide", "nominal_atomic_percent": {"Ge": 10.0, "O": 66.67, "Si": 23.33}, "how_its_cells_were_made": "The learned potential PET-MAD-S 1.6 cooled 6 melts of about 100 atoms (starting temperature 4000 to 4500 K) at 88 to 99 K/ps, with its pressure corrected to DFT's, to 45% of their starting temperature, and then to 300 K in a few ps. VASP, in r²SCAN+rVV10 without spin, then relaxed each glass's atoms and volume at 0 K. Springs kept the hot anions from pairing. So fast a quench leaves more disorder than a real glass has, and the composition may really crystallise or unmix.", "cell": "Number 4 of 6. One cell's values scatter about the glass's.", "atoms_in_the_cell": {"Ge": 10, "O": 66, "Si": 23}, "structure": {"method": "A learned potential's quench, last relaxed in r²SCAN+rVV10 by our DFT code.", "cubic_cell_side_angstrom": 11.4, "positions_angstrom": {"Ge": [[6.76, 9.68, 2.52], [9.05, 6.15, 2.65], [6.76, 4.04, 3.53], [3.18, 9.96, 0.7], [3.39, 0.48, 5.76], [2.69, 2.55, 9.78], [0.26, 9.41, 1.3], [4.98, 4.48, 8.67], [7.16, 6.94, 8.88], [4.98, 2.94, 5.85]], "O": [[2.22, 0.56, 4.4], [0.93, 7.0, 4.67], [6.78, 11.4, 2.18], [3.29, 7.5, 3.61], [6.74, 9.06, 0.87], [3.56, 4.08, 9.65], [10.31, 6.65, 9.77], [9.21, 1.13, 2.66], [9.92, 2.25, 9.41], [9.55, 2.84, 0.63], [2.54, 4.99, 4.3], [10.77, 4.39, 10.5], [3.77, 2.82, 4.63], [9.97, 7.25, 3.59], [0.76, 8.36, 9.37], [10.64, 4.57, 8.02], [11.25, 9.84, 7.37], [3.5, 5.2, 0.88], [5.59, 6.12, 8.8], [8.11, 4.58, 10.93], [8.24, 4.96, 3.63], [1.11, 2.88, 9.07], [7.12, 8.52, 8.16], [4.65, 8.52, 7.43], [0.8, 8.59, 2.71], [4.94, 1.2, 6.19], [5.47, 4.86, 2.68], [5.51, 10.71, 8.61], [10.63, 10.57, 2.03], [8.46, 6.1, 8.04], [9.72, 0.46, 0.05], [9.02, 10.5, 6.13], [10.97, 9.31, 4.87], [6.36, 3.53, 9.13], [7.48, 0.65, 4.62], [3.46, 10.17, 5.94], [6.41, 3.68, 5.2], [1.35, 6.44, 11.06], [2.08, 1.25, 6.74], [3.74, 1.3, 9.12], [1.04, 2.84, 4.84], [2.38, 2.86, 2.55], [7.91, 7.13, 1.83], [4.14, 10.76, 10.91], [1.96, 8.27, 7.08], [6.47, 10.11, 6.19], [5.72, 6.48, 0.6], [1.16, 4.04, 0.7], [10.91, 7.17, 7.34], [3.42, 10.23, 2.45], [5.44, 8.77, 3.21], [5.71, 3.84, 0.26], [3.65, 8.27, 1.06], [10.85, 8.25, 0.3], [1.46, 6.1, 2.25], [9.98, 5.38, 1.39], [7.01, 2.53, 2.72], [11.15, 0.49, 5.59], [2.43, 1.93, 0.01], [7.86, 9.57, 3.9], [1.5, 10.16, 0.31], [2.96, 10.22, 8.56], [0.29, 1.57, 1.58], [4.44, 4.03, 7.08], [7.56, 1.97, 10.71], [7.64, 7.34, 10.5]], "Si": [[0.15, 7.39, 10.51], [6.92, 3.47, 10.64], [2.38, 3.41, 4.07], [11.32, 8.05, 3.97], [3.22, 9.26, 7.26], [5.09, 5.09, 1.11], [9.6, 4.39, 0.19], [1.53, 2.56, 1.22], [5.96, 9.49, 7.59], [4.09, 11.12, 9.32], [0.49, 8.4, 7.77], [10.61, 10.41, 5.99], [7.69, 10.54, 5.22], [6.98, 7.48, 0.56], [9.17, 1.81, 10.79], [11.01, 3.48, 9.19], [10.07, 6.1, 8.26], [2.09, 6.42, 3.71], [3.92, 8.65, 2.66], [10.32, 0.69, 1.57], [7.64, 1.08, 3.05], [1.9, 5.47, 0.84], [1.13, 1.31, 5.39]]}}, "density": {"method": "The volume that VASP's r²SCAN+rVV10 gave after the learned potential's quench.", "known_error": "It was 4% from the measured density (root mean square) in 45 oxide glasses and dense films.", "g_per_cm3": 2.72}, "thermal_conductivity": {"method": "Calculated by the harmonic theory of Allen and Feldman, in r²SCAN+rVV10 without spin, by our plane-wave PAW DFT code. That relaxed the cell's atoms again at its volume, to 0.003 eV/Å, and found its force constants by perturbation theory, at 500 eV and Γ. They were interpolated to 4×4×4 wavevectors, with the long-ranged forces of the Born charges. A mode's diffusivity sums its couplings to the others by the heat flux, and we gave that sum's delta function a Gaussian's standard deviation of 1.5 meV, which is four spacings of the lower half of the modes. The modes have Bose–Einstein statistics, and the structure is frozen at every temperature. Anharmonicity, the long free paths of sound waves, any electrons' heat and a film's interfaces are left out.", "known_error": "It usually reads low, and it failed its check on films. For about 55 bulk oxide glasses at room temperature, it gave a median 0.8 of the measured value, and 0.65 to 1.1 for eight in ten. About a quarter of those were measured as diffusivities, which we multiplied by our own heat capacities. For 19 oxide and nitride films the median was 0.8 too, but that range was 0.5 to 1.6, and it predicted the changes between one laboratory's films no better than assuming none. In–Zn and In–Ga–Zn oxides read 0.45 to 0.75, and no oxide of Hf or Zr could be checked. Other temperatures are nearly unchecked, and the cold values can be much lower still, as Si₃N₄'s was at 100 K.", "at_300_k_w_per_m_k": 0.69, "along_x_y_and_z_at_300_k_w_per_m_k": [0.801, 0.73, 0.539], "by_temperature_w_per_m_k": {"100 K": 0.386, "150 K": 0.511, "200 K": 0.591, "250 K": 0.648, "300 K": 0.69, "400 K": 0.749, "500 K": 0.786, "600 K": 0.811}}, "dielectric_response": {"method": "Perturbation theory in r²SCAN+rVV10 by our DFT code, on a shifted 2×2×2 mesh, with the ions' part from the harmonic modes at Γ. One soft mode can dominate that part in a cell.", "known_error": "These weren't themselves checked against measurements. In 356 oxide cells both constants were a median 2% above those of a method in VASP, whose static constant erred by about 25% against measured oxides. That one was 1.6 to 1.8 times too high for five of nine films with much La or Zr, and only 0.4 to 0.6 of the four highest measured constants, those of Nb₂O₅, SrTa₂O₆, LaLuO₃ and a bismuth borate.", "electronic_dielectric_constant": 2.3, "static_dielectric_constant": 4.27, "mean_born_charges_e": {"Ge": 3.17, "O": -1.59, "Si": 3.19}}, "run_times": ["r²SCAN+rVV10 relaxation, perturbation theory with a field and Allen–Feldman sums in our DFT code (99 atoms): 492 s on 16 vCPUs (AMD EPYC)."]}